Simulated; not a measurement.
{"formula": "NaTlPuF6", "space_group": "P-31c", "property": "electric field gradients and quadrupole couplings", "method": {"name": "r²SCAN+U (U = 1 eV on Pu)", "program": "dft", "known_error": "In our tests on 74 crystals, none a known magnet or with a U, 83 quadrupole couplings lay typically 10% from the measured ones, but small ones can be far off, and in four salts with nearly degenerate d orbitals Fe's Mössbauer splittings were mostly 1.6 to 3 times too large."}, "notes": ["The gradients are for atoms at rest. Vzz is the tensor's principal value of largest size. A coupling is the size of eQVzz/h, for the isotope's tabulated quadrupole moment Q (Stone, IAEA, INDC(NDS)-0833, 2021).", "Spin–orbit coupling is left out, which can move the gradients at and beside Tl and Pu. In our tests it moved some heavy elements' by next to nothing, and Bi's in Bi₂Se₃ by over half.", "We haven't compared a gradient at Tl with measurement, so the known error doesn't cover it.", "The remaining notes are on the crystal's structure and ground state.", "With spin–orbit coupling a gap in r²SCAN+U is usually too narrow, so it needn't be nearer the real one than the gap without.", "r²SCAN+U can choose the wrong magnetic order, or give one to a crystal that really has none."], "caution": "The crystal's structure or ground state is in some doubt; see the notes after the results.", "values": {"sites": {"Na": {"Vzz_1e21_V_per_m2": 0.34, "asymmetry": 0.75, "Vzz_axis": "along c", "isotope": "23Na", "quadrupole_coupling_size_MHz": 0.853, "highest_NQR_line_MHz": 0.465}, "Tl": {"Vzz_1e21_V_per_m2": 1.43, "asymmetry": 0.62}, "Pu": {"Vzz_1e21_V_per_m2": null}, "F": {"Vzz_1e21_V_per_m2": 3.73, "asymmetry": 0.22}}}, "structure": {"cell": {"a": 6.068, "c": 11.225}, "sites": [["Na", "2c", "1/3", "2/3", 0.25], ["Tl", "2b", 0, 0, 0], ["Pu", "2d", "2/3", "1/3", 0.25], ["F", "12i", 0.0173, 0.3801, 0.6476]], "relaxed_in": "r²SCAN+U (U = 1 eV on Pu)", "starting_structure": "a calculated one from the Alexandria database"}, "ground_state": {"method": "r²SCAN+U", "program": "dft", "energy_above_hull_meV_per_atom": 86, "magnetic_order": "ferromagnetic", "kind_of_order_is_decided_in_this_method": false}, "notes_on_the_results": {"notes": ["In 10²¹ V/m², Vzz comes out as −43.9 (asymmetry 0.72) at Pu. That isn't given as a value, since the f shell may be partly filled, and this calculation can't be relied on for which of its orbitals are filled.", "The gradients are those of the magnetic state, whose order, uneven filling of the orbitals or slight distortion can give a site a gradient or an asymmetry that the structure's symmetry forbids. Where it makes a site's atoms differ, the largest is given. Vzz runs from +2.91 to +3.73 at F. An NQR line leaves out the hyperfine field of that order, which would split it.", "The remaining notes are on the crystal's structure and ground state.", "The ground state's moments on plutonium are the spins alone, without the orbital moments that spin–orbit coupling brings. The real moments on plutonium, and their order, may be quite different, or they may vanish.", "The magnetic order is undecided, since the lowest states are too close to rank with confidence.", "The gap depends on the order: in r²SCAN+U and on the same k-points, another state, with opposed spins and no net moment, has a gap that is 0.06 eV wider.", "An order of the f orbitals strains the crystal by up to 1.8% and shifts atoms by up to 0.06 Å, which is averaged out in the structure that is given.", "The electrons with a U may settle in several states, and this is the lowest that a search found in this cell. An order of f orbitals can distort a crystal far more here than it really does."]}, "run_times": {"this_property": ["r²SCAN+U single point with electric field gradients (18 atoms, 108 k-points, spin-polarised): 46 s on 16 vCPUs (Intel Xeon)."]}}